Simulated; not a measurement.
{"formula": "Zr2.5Ti2.5Si3", "space_group": "P6_3/mcm", "property": "random alloy", "of": {"alloy": "(Zr1-xTix)5Si3", "x": 0.5}, "method": {"name": "r²SCAN on a special quasirandom cell of 64 atoms, at 0 K and without the entropy of mixing", "program": "The DFT code, and icet 4.0 for the arrangement", "known_error": "We have no test on such alloys, and in our tests on eight alloys of two metals, the mixing energy missed the measured or fitted one by 17 meV per atom on average, and by 48 in Cu–Au."}, "notes": ["Neither end member was found to have moments, and the cell was calculated without spin.", "Zr is spread evenly over 2 kinds of site, though real atoms may prefer one.", "The formation energy is relative to ω-Zr (lower in r²SCAN than its usual form), ω-Ti (lower in r²SCAN than its usual form) and diamond Si."], "values": {"mixing_energy_meV_per_atom": 50.9, "interaction_parameter_eV_per_shared_site": 0.326, "formation_energy_eV_per_atom": -0.784, "density_g_per_cm3": 5.15, "volume_Å3_per_atom": 17.4, "volume_above_vegards_law_percent": 0.9}, "structure": {"cell": {"a": 7.739, "c": 5.367}, "sites": [[{"Zr": 0.5, "Ti": 0.5}, "4d", "1/3", "2/3", 0], [{"Zr": 0.5, "Ti": 0.5}, "6g", 0.253, 0, 0.25], ["Si", "6g", 0.6098, 0, 0.25]], "relaxed_in": "r²SCAN", "starting_structure": "one between the relaxed Zr5Si3 and Ti5Si3, both begun in the structure of Zr5Si3, which is a measured one from the Crystallography Open Database"}, "ground_state": {"method": "r²SCAN", "program": "dft", "energy_above_hull_meV_per_atom": 104}, "notes_on_the_results": {"notes": ["Among measured and predicted phases the hull is of ZrTiSi (P-62m), Zr2Ti3Si4 (P2_1/c) and Zr3Ti2Si3 (P6_3/mcm), and lies 53 meV per atom below the end members in this structure, from which the mixing energy is taken.", "The mixing energy takes the end members on the cell's own k-points, and would be 51.0 meV per atom with them on their usual meshes. In our tests on small cells of metals, the k-points left errors of up to 4 meV per atom in the mixing energy.", "The structure is the supercell's average, in Zr5Si3's symmetry, and the atoms lie up to 0.18 Å from its sites. A learned potential took the relaxation's first steps, and DFT finished it."]}, "run_times": {"this_property": ["r²SCAN single point, 9 runs (16 atoms): from 9 s (175 k-points, light settings) to 72 s (175 k-points, spin-polarised, light settings) on 4 vCPUs, summing to 3.3 min.", "r²SCAN single point, 4 runs: from 18 s (16 atoms, 441 k-points) to 32 s (32 atoms, 100 k-points, spin-polarised, light settings) on 16 vCPUs, summing to 1.7 min.", "r²SCAN relaxation (16 atoms, 175 k-points, 4 steps): 18 s on 4 vCPUs (Intel Xeon 6975P-C).", "r²SCAN single point with band energies (16 atoms, 175 k-points, bands at 96 k-points): 31 s on 4 vCPUs (AMD EPYC).", "The learned potential PET-MAD, first guess at the structure, which DFT may not use (16 atoms): 10 s on 4 vCPUs (AMD EPYC).", "r²SCAN single point, 12 runs (16 atoms): from 11 s (175 k-points, light settings) to 2.9 min (175 k-points, spin-polarised, light settings) on 4 vCPUs (Intel Xeon), summing to 12 min.", "r²SCAN single point, 4 runs: from 10 s (16 atoms, 175 k-points, spin-polarised, light settings) to 99 s (64 atoms, 96 k-points) on 16 vCPUs, summing to 3.0 min.", "r²SCAN relaxation, 3 runs: from 14 s (16 atoms, 200 k-points, 5 steps) to 4.3 min (64 atoms, 48 k-points, 4 steps) on 16 vCPUs (Intel Xeon), summing to 4.8 min.", "r²SCAN single point with band energies (16 atoms, 216 k-points, bands at 104 k-points): 22 s on 16 vCPUs (Intel Xeon).", "The learned potential PET-MAD, relaxations of the shaken end members, with the choice of their supercell, 2 runs: 21 s (64 atoms) and 64 s (128 atoms) on 4 vCPUs.", "HSE06 single point with band energies, 2 runs (16 atoms, bands at 5 k-points): 74 s (80 k-points) and 89 s (96 k-points) on 16 vCPUs (Intel Xeon).", "icet and the learned potential PET-MAD, search for a special quasirandom structure, and its relaxation to start DFT from (64 atoms): 49 s on 4 vCPUs (AMD EPYC).", "Together these used 4.6 vCPU-hours.", "Its runs, timed or not, include those on its pure end members."]}}